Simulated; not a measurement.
{"formula": "Ba6AuN", "space_group": "P-31m", "property": "Bader charges", "method": {"name": "r²SCAN+rVV10, with Bader's analysis of the density", "program": "our DFT code", "known_error": "In our tests on over 100 crystals, our DFT code's and VASP's mean charges of an element differed by 0.01 e in the median, and by about 0.3 e at most, in perchlorates, where our DFT code's match a calculation with all the electrons."}, "notes": ["A Bader charge is not an oxidation state: in a salt it's usually smaller, and in an alloy it also counts how the atoms share the space.", "Our own script averages the atoms' charges, and gives any maximum of the density on a bond between two like atoms of a non-metal or metalloid to those atoms.", "Electrons between the atoms, as in an electride, count as an atom's unless the density has a maximum there.", "The values leave out spin–orbit coupling.", "The remaining notes are on the crystal's structure and ground state.", "r²SCAN+rVV10 can give a metal moments that are too large, or that the real one lacks, and can choose the wrong order."], "values": {"mean_charges_e": {"Ba": 0.61, "Au": -1.76, "N": -1.87}, "mean_basin_volumes_Å3": {"Ba": 53.7, "Au": 56.7, "N": 20.7}}, "structure": {"cell": {"a": 7.754, "c": 7.679}, "sites": [["Ba", "6k", 0.2921, 0, 0.2881], ["Au", "1a", 0, 0, 0], ["N", "1b", 0, 0, 0.5]], "relaxed_in": "r²SCAN+rVV10", "starting_structure": "a calculated one from the Alexandria database"}, "ground_state": {"method": "r²SCAN+rVV10", "program": "our DFT code", "energy_above_hull_meV_per_atom": 81, "magnetic_order": "ferromagnetic", "kind_of_order_is_decided_in_this_method": false}, "run_times": {"this_property": ["Our DFT code, r²SCAN+rVV10 single point with Bader charges (8 atoms, 7×7×7 k-mesh, spin-polarised): 56 s on 16 vCPUs (Intel Xeon)."]}}